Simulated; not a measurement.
{"formula": "LaMnCoGe2", "space_group": "I-4m2", "property": "surface energy and work function", "of": {"face": "(0 0 1)", "terminations": ["Ge, with MnCo at 1.32 Å beneath it as cut", "La, with Ge at 1.33 Å beneath it as cut"]}, "method": {"name": "r²SCAN on a slab", "program": "dft", "known_error": "In our r²SCAN tests on four faces of Fe and Ni, work functions were 0.25 to 1.0 eV too low, and Fe's mean surface energy matched measurement; other magnets' are untested."}, "notes": ["The slab was started in the crystal's magnetic order, and no other was tried at the face.", "The surface stress is rough: in our test on one face of a metal, it went from 0.8 to 1.9 N/m with the mesh and the thickness.", "The moments are sizes, for each element's outermost atoms, however deep those lie. Each is within a sphere whose radius is about 0.4 of its atom's shortest bond, so a change in that bond at the face changes the value by that alone.", "The cut breaks 23.0 La–Ge (3.23 Å), 11.5 La–Co (3.37 Å), 11.5 La–Mn (3.37 Å) and 5.8 Ge–Ge (2.66 Å) bonds per nm², for the two new faces together.", "The slab's two sides differ, so its energy and stress are their means, and any pair of numbers is in the order of the terminations.", "The slab is bare and stoichiometric. A learned potential (PET-OMat) chose its cut and starting positions, from which r²SCAN relaxed it, with its middle held. A reconstruction may have been missed, and no other thickness was tried.", "The remaining notes are on the crystal's structure and ground state.", "r²SCAN puts the magnetic metals Cr, Fe and Co too low in energy beside many of their compounds, so one that has been made can seem unstable, most of all where that element is among its competing phases.", "r²SCAN can give a metal moments that are too large, or that the real one lacks, and can choose the wrong order."], "values": {"mean_surface_energy_J_per_m2": 1.38, "work_function_eV": [4.95, 2.45], "mean_tensile_surface_stress_averaged_over_directions_N_per_m": 0.3, "outer_atoms_move_out_from_slab_middle_A": [{"Ge": -0.23}, {"La": -0.29}], "moment_within_spheres_of_topmost_atoms_μB": [{"Co": 1.46, "Mn": 3.22}, {"Co": 1.46, "Mn": 3.49}], "their_moment_within_spheres_in_the_crystal_μB": [{"Co": 1.47, "Mn": 3.54}, {"Co": 1.47, "Mn": 3.54}]}, "structure": {"cell": {"a": 4.168, "c": 10.612}, "sites": [["La", "2a", 0, 0, 0], ["Mn", "2c", 0, 0.5, 0.25], ["Co", "2d", 0, 0.5, 0.75], ["Ge", "4e", 0, 0, 0.3745]], "relaxed_in": "r²SCAN", "starting_structure": "a calculated one from the Open Quantum Materials Database", "slab": {"atoms": 10, "thickness_A": 10.6, "surface_cell": {"a": 4.17, "b": 4.17, "gamma": 90.0}}}, "ground_state": {"method": "r²SCAN", "program": "dft", "energy_above_hull_meV_per_atom": 15, "magnetic_order": "antiferromagnetic"}, "notes_on_the_results": {"notes": ["Another cut of this face gives 1.32 J/m²."]}, "run_times": {"this_property": ["The learned potential PET-OMat, first guess at the structure, which DFT may not use (10 atoms): 10 s on 4 vCPUs (AMD EPYC).", "The learned potential PET-OMat, screening and relaxations of candidate slabs, 3 runs (at most 96 atoms): from 30 s (1 face) to 2.9 min (13 faces) on 16 vCPUs, summing to 4.4 min.", "r²SCAN relaxation in a fixed cell, 5 runs (spin-polarised, cell with vacuum): from 29 s (10 atoms, 81 k-points, 4 steps) to 5.7 min (30 atoms, 36 k-points, 5 steps) on 16 vCPUs, summing to 15 min.", "r²SCAN relaxation in a fixed cell (80 atoms, 15 k-points, spin-polarised, cell with vacuum, 6 steps): 31 min on 32 vCPUs (Intel Xeon).", "r²SCAN single point, 10 runs (spin-polarised): from 28 s (10 atoms, 169 k-points, cell with vacuum) to 8.4 min (40 atoms, 52 k-points, cell with vacuum) on 16 vCPUs, summing to 23 min.", "r²SCAN single point (80 atoms, 28 k-points, spin-polarised, cell with vacuum): 26 min on 32 vCPUs (Intel Xeon).", "Together these used 42 vCPU-hours.", "These runs were for 6 cuts of its faces together."]}}